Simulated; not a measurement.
{"formula": "Co5Pd", "space_group": "Cmmm", "property": "Bader charges", "method": {"name": "r²SCAN, with Bader's analysis of the density", "program": "our DFT code", "known_error": "In our tests on over 100 crystals, our DFT code's and VASP's mean charges of an element differed by 0.01 e in the median, and by about 0.3 e at most, in perchlorates, where our DFT code's match a calculation with all the electrons."}, "notes": ["Sites are numbered by element in the order of the structure's list, and are given only where an element's atoms differ by 0.05 e or more.", "A Bader charge is not an oxidation state: in a salt it's usually smaller, and in an alloy it also counts how the atoms share the space.", "Our own script averages the atoms' charges, and gives any maximum of the density on a bond between two like atoms of a non-metal or metalloid to those atoms.", "Electrons between the atoms, as in an electride, count as an atom's unless the density has a maximum there.", "The remaining notes are on the crystal's structure and ground state.", "r²SCAN puts the magnetic metals Cr, Fe and Co too low in energy beside many of their compounds, so one that has been made can seem unstable, most of all where that element is among its competing phases.", "r²SCAN can give a metal moments that are too large, or that the real one lacks, and can choose the wrong order."], "values": {"mean_charges_e": {"Co": 0.12, "Pd": -0.6}, "charges_of_unlike_sites_e": {"Co1": 0.21, "Co2": 0.11, "Co3": 0.09}, "mean_basin_volumes_Å3": {"Co": 10.9, "Pd": 15.1}}, "structure": {"cell": {"a": 3.624, "b": 10.583, "c": 3.635}, "sites": [["Co", "2a", 0, 0, 0], ["Co", "4i", 0, 0.3286, 0], ["Co", "4j", 0, 0.172, 0.5], ["Pd", "2c", 0.5, 0, 0.5]], "relaxed_in": "r²SCAN", "starting_structure": "a calculated one from the Alexandria database"}, "ground_state": {"method": "r²SCAN", "program": "our DFT code", "energy_above_hull_meV_per_atom": 55, "magnetic_order": "ferromagnetic"}, "run_times": {"this_property": ["Our DFT code, r²SCAN single point with Bader charges (6 atoms, 1,344 k-points, spin-polarised): 1.9 min on 4 vCPUs (AMD EPYC)."]}}